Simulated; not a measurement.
{"formula": "Mg14NiFeO16", "space_group": "P4/mmm", "property": "effective masses", "method": {"name": "r²SCAN+U without spin–orbit coupling or phonons, as the bare bands' conductivity masses, averaged over each edge's carriers at 300 K", "program": "The DFT code and BoltzTraP2 26.3.1"}, "notes": ["A carrier's mass is the harmonic mean over directions.", "The distance to the next band is the least at one k-point, among the states within 0.1 eV of the edge.", "The moments are held in their order, which a real crystal may have lost at 300 K. Another order, even of nearly the same energy, can halve or double a heavy mass.", "Values are capped at 50 mₑ. A heavier mass is only rough, and the interpolation's noise can make it far too light.", "The calculated cell is nearly 32 copies of a smaller one. That folds the bands, so the next band can be the same one, brought from another wavevector.", "These masses can depend strongly on the U, and with the same U two codes differed by a quarter in one of our tests. Real carriers in such a crystal may hop as small polarons, which are left out.", "The remaining notes are on the crystal's structure and ground state.", "In our tests on oxides, the gap in r²SCAN with a U missed measured ones by 0.5 eV on average, and was about as often too wide as too narrow.", "r²SCAN+U can choose the wrong magnetic order, or give one to a crystal that really has none."], "caution": "Some of these results are doubtful; see the notes after them.", "values": {"electron_mass_mₑ": "over 50", "electron_masses_by_direction_mₑ": {"in the ab plane": "over 50", "along c": 49}, "electron_density_of_states_mass_mₑ": 14, "effective_density_of_conduction_states_at_300_K_per_cm3": 1.4e+21, "distance_to_the_next_conduction_band_of_its_spin_eV": 0.02, "hole_mass_mₑ": "over 50", "hole_masses_by_direction_mₑ": {"in the ab plane": "over 50", "along c": "over 50"}, "hole_density_of_states_mass_mₑ": 22, "effective_density_of_valence_states_at_300_K_per_cm3": 2.7e+21, "distance_to_the_next_valence_band_of_its_spin_eV": 0.9}, "structure": {"cell": {"a": 8.44, "c": 4.2}, "sites": [["Mg", "2e", 0, 0.5, 0.5], ["Mg", "4k", 0.2495, 0.2495, 0.5], ["Mg", "4l", 0.2485, 0, 0], ["Mg", "4n", 0.2471, 0.5, 0], ["Ni", "1b", 0, 0, 0.5], ["Fe", "1d", 0.5, 0.5, 0.5], ["O", "1a", 0, 0, 0], ["O", "1c", 0.5, 0.5, 0], ["O", "2f", 0, 0.5, 0], ["O", "4j", 0.2502, 0.2502, 0], ["O", "4m", 0.2502, 0, 0.5], ["O", "4o", 0.2436, 0.5, 0.5]], "relaxed_in": "r²SCAN+U (U = 2.4 eV on Ni and 2.5 eV on Fe)", "starting_structure": "a calculated one from the Materials Project"}, "ground_state": {"method": "r²SCAN+U", "program": "dft", "energy_above_hull_meV_per_atom": 10, "magnetic_order": "antiferromagnetic"}, "notes_on_the_results": {"notes": ["Electrons: 120 mₑ in the ab plane and 48.6 along c, with a harmonic mean of 82. Their density-of-states mass, with all bands and valleys, is 14.3 mₑ. At the edge's own wavevector, the next band of its spin lies 0.07 eV higher. Among the states within 0.1 eV of the edge, that vertical distance falls to about 0.02 eV.", "Holes: 330 mₑ in the ab plane and 23000 along c, with a harmonic mean of 490. Their density-of-states mass, with all bands and valleys, is 22.4 mₑ. At the edge's own wavevector, the next band of its spin lies 0.98 eV lower. Among the states within 0.1 eV of the edge, that vertical distance falls to about 0.90 eV.", "The remaining notes are on the crystal's structure and ground state.", "The lowest calculated mixture of competing phases rests on the fitted energy of Ni, with which that metal's compounds are usually off by 0.1 eV for each of its atoms, and seldom by over 0.3. Alloys and other metal-rich compounds of Ni are left out in r²SCAN+U, and one of them might lower the mixture."], "on_the_method": {"known_error": "We have no test on magnets or on bands as narrow as its electrons' and holes', whose masses depend strongly on the functional and the U, and whose real carriers often hop as small polarons."}}, "run_times": {"this_property": ["r²SCAN+U single point with band energies, 4 runs (64 atoms, 5×5×5 k-mesh, spin-polarised): from 34 s (bands at 18 k-points) to 6.5 min (bands at 320 k-points) on 16 vCPUs (AMD EPYC), summing to 14 min.", "BoltzTraP2, band interpolation and Boltzmann transport (64 atoms, 6 bands, 18 irreducible k-points): 4 s on 4 vCPUs (AMD EPYC).", "Together these used 3.7 vCPU-hours."]}}